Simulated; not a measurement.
{"formula": "Sc2CF2", "space_group": "P-3m1", "property": "point defect", "of": {"defect": "interstitial C"}, "method": {"name": "r²SCAN+rVV10 supercell at one k-point, searched from several starting structures in PBEsol, relaxed in VASP, given its energies by single points in our DFT code, corrected for its size, and set against HSE06's band edges", "program": "VASP 6.6.1 for the supercells' structures, with our DFT code for their energies, our DFT code for the band edges and the permittivity, and pydefect 0.10.1 for the correction", "known_error": "This sort of defect wasn't checked systematically, but donors' levels deeper than 0.1 eV were 0.4 eV from measured ones on average, and anion vacancies' 0.6 eV; formation energies were 0.5 eV off for Schottky and Frenkel pairs, nearly all in halides, and a like calculation of neutral oxygen vacancies was 0.8 eV off. All those tests but the oxygen vacancies' had VASP's energies for the supercells, and not our DFT code's. The cells weren't relaxed again in our DFT code, which would usually change the energies only slightly. A capture's relaxation and emission peak are more sensitive to that."}, "notes": ["Charges from +4 to −2 were calculated, in a supercell of 90 atoms whose images lie 9.9 Å apart. There, at one mean-value k-point, away from Γ, VASP relaxed 42 defect structures with PBEsol, and then, with r²SCAN+rVV10, the best at each charge that the defect held. A relaxation stops, often at its first step in the second functional, once it is predicted to gain under 4 meV more in the first or 8 meV in the second, and that gain is counted. One that runs out of steps may have up to 50 meV left. The size correction (after Kumagai and Oba) uses a static permittivity of 10 to 31 by axis.", "The remaining notes are on the crystal's structure and ground state.", "The gap in r²SCAN+rVV10 is typically 20 to 30% too narrow, by our tests."], "caution": "Some of these results are doubtful; see the notes after them.", "structure": {"cell": {"a": 3.302, "c": 6.435}, "sites": [["Sc", "2d", "1/3", "2/3", 0.1954], ["C", "1a", 0, 0, 0], ["F", "2d", "1/3", "2/3", 0.6367]], "relaxed_in": "r²SCAN+rVV10", "starting_structure": "a calculated one from the Open Quantum Materials Database"}, "values": {"host_band_gap_eV": 1.85, "stable_charges": [4, 3, 2, 1, 0, -1, -2], "transition_levels": [{"charges": "+4/+3", "above_valence_band_eV": null, "below_conduction_band_eV": null}, {"charges": "+3/+2", "above_valence_band_eV": 0.66, "below_conduction_band_eV": 1.19}, {"charges": "+2/+1", "above_valence_band_eV": 0.82, "below_conduction_band_eV": 1.04}, {"charges": "+1/0", "above_valence_band_eV": 0.97, "below_conduction_band_eV": 0.89}, {"charges": "0/-1", "above_valence_band_eV": 1.29, "below_conduction_band_eV": 0.57}, {"charges": "-1/-2", "above_valence_band_eV": 1.43, "below_conduction_band_eV": 0.42}], "formation_energy_with_fermi_level_at_valence_band_top_eV": {"+4": null, "+3": 0.07, "+2": 0.73, "+1": 1.54, "0": 2.51, "-1": 3.8, "-2": 5.23}, "formation_energy_with_fermi_level_in_mid_gap_eV": 2.47, "growth_for_these_energies": {"favours_the_defect": "most", "chemical_potentials_from_elements_at_0_K_eV": {"C": 0.0}, "in_equilibrium_with": ["elemental C"]}, "opposite_growth": {"chemical_potentials_from_elements_at_0_K_eV": {"C": -2.25}, "in_equilibrium_with": ["elemental Sc", "solid ScF₃ from the Materials Project"], "adds_to_formation_energy_eV": 2.24}, "unpaired_electrons": {"+4": 0, "+3": 1, "+2": 0, "+1": 1, "0": 0, "-1": 1, "-2": 0}, "capture_of_a_carrier": {"charge_before": 0, "captures": "hole", "zero_phonon_line_eV": 0.97, "relaxation_energy_eV": 0.52, "mean_phonon_energy_meV": 72, "huang_rhys_factor": 7.1, "classical_barrier_to_nonradiative_capture_eV": 0.1, "emission_peak_if_radiative_eV": null, "emission_width_at_300_K_eV": null}}, "ground_state": {"method": "r²SCAN+rVV10", "program": "our DFT code", "energy_above_hull_meV_per_atom": 0, "magnetic_order": "none"}, "notes_on_the_results": {"notes": ["Aligned by the mean electrostatic potential, HSE06's valence-band top lies 0.21 eV below r²SCAN+rVV10's, and its conduction-band bottom 0.39 eV above r²SCAN+rVV10's, whose gap is 1.25 eV with the supercell's settings. Unless it is said below, a deep level stays put while those edges move, so its depth changes by that edge's shift.", "The formation energies and levels are from single points in our DFT code with r²SCAN+rVV10, at the same k-point, on the structures that VASP relaxed: the perfect cell's and the defect's at charges of +4, +3, +2, +1, 0, −1 and −2. The elements' energies are our DFT code's too, as the chemical potentials are. The structures, the spins, the orbitals that decide which states count and the relaxation that follows a capture are VASP's. So are r²SCAN's own gap and band edges above.", "At a charge of +2, it has 2 C at 1.39 Å. At a charge of +1, with one unpaired electron and 79% of the atoms' spin on six Sc and two C, it has 1 C at 1.27 Å. At a charge of +3, with one unpaired electron and 53% of the atoms' spin on two Sc and one C, it has 2 C at 1.36 Å. At a charge of +4, it has 2 C at 1.33 Å. At a charge of 0, it has 1 C at 1.29 Å.", "At a charge of 0 the defect can capture a hole from the valence-band top, which frees 0.97 eV. The atoms then move, by 1.3 amu^½ Å in mass-weighted distance, and give 0.52 eV to phonons, so the emission peaks at 0.45 eV. Of that relaxation, 0.18 eV is the correction for the cell's size, mostly for the ions' polarisation beyond it. The motion and its forces are only those within the cell. By the forces that set off that motion, the phonons' mean energy is 72 meV, and so the Huang–Rhys factor is 7.1. That makes the band 0.45 eV wide at half its height in the cold, and 0.48 eV at 300 K. The two states' parabolas cross 0.10 eV up, which is the classical barrier to capture without light. Any error in HSE06's gap passes into these energies. Stiff modes rule the phonons' mean energy, so the Huang–Rhys factor is a lower bound. By these energies so much of what the capture frees goes to phonons that it would hardly give light, so its peak and width are only for information. In our tests in GaN, this method's emission peaks were 0.15 to 0.9 eV too low.", "F₂ is taken as no richer than at 1000 K and 1 bar, and all else is at 0 K. With the Fermi level near enough to the valence-band top its energy may be below zero, and if so it would form until it had pushed the Fermi level back.", "The size correction reaches 1.8 eV, so the energy at a charge of +4 is less sure. The charges +3, +2, +1 and −1 are stable by 0.10 eV at most, which is within this method's error, so they may not all be stable. Its structure at a charge of −1 and −2 isn't described here, and may differ by bonds that are broken or made. Each charge's spin was chosen at a k-point that splits degenerate levels, and in PBEsol unless another came close there, so a higher one may be the true one. Only its likeliest places were calculated, so a lower one may have been missed. Only the nearest neighbours are listed, so longer bonds may be left out.", "At one or more charges, the potentials at the distant atoms, on which the correction for the supercell's size is aligned, disagree among themselves. So that correction is unusually uncertain there, and the values that it's likeliest to spoil aren't given."]}, "run_times": {"this_property": ["Our DFT code, r²SCAN single point, 2 runs (5 atoms): 3 s (726 k-points) and 4 s (196 k-points) on 4 vCPUs (AMD EPYC).", "Our DFT code, r²SCAN single point with band energies, 2 runs (5 atoms, 196 k-points): 3 s (bands at 132 k-points) and 4 s (bands at 22 k-points) on 4 vCPUs (AMD EPYC).", "Our DFT code, HSE06 single point with band energies (5 atoms, 288 k-points, bands at 1 k-point): 20 s on 16 vCPUs (Intel Xeon).", "Our DFT code, r²SCAN single point with band energies (5 atoms, 375 k-points, bands at 4 k-points): 6 s on 4 vCPUs (Intel Xeon).", "Our DFT code, r²SCAN DFPT Γ-point phonons, permittivity and Born charges with their ground state (5 atoms, 288 k-points, further k-points of its own for the field's response): 47 s on 4 vCPUs (Intel Xeon).", "pydefect, finite-size charge corrections, 41 runs: 2 to 5 s each on 4 vCPUs (Intel Xeon), summing to 1.7 min.", "Our DFT code, r²SCAN+rVV10 single point, 8 runs (1 k-point): from 58 s (91 atoms, charged cell) to 2.4 min (91 atoms, spin-polarised, charged cell) on 4 vCPUs (Intel Xeon), summing to 12 min.", "Our DFT code, r²SCAN+rVV10 single point with band energies (5 atoms, 375 k-points, bands at 4 k-points): 8 s on 4 vCPUs (Intel Xeon).", "Its runs, timed or not, include those on the perfect crystal, and any on an element, but not those behind its hull of competing phases."]}}